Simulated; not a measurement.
{"series": "Films of Pb (space group P6_3/mmc) with diffuse faces", "what_changes": "the face and the current's direction", "about": "These values are gathered from the members' own records, and the series may have further members that aren't given here. A pair of members is compared in the methods that have both. The methods disagree on it if two put it in opposite orders, each by more than any stated margin, and it's otherwise too close to tell if one is within that margin. Signs are counted likewise. A percentage is null where the mean size is within the margin. Agreement between methods doesn't show that they're right.", "quantities": [{"quantity": "the resistivity at 10 nm and 295 K, in µΩ cm", "methods_and_checks": ["Plane-wave PAW DFT, on perfect crystals, each at its functional's own 0 K lattice. Each film or square line is a flawless single crystal at 295 K, with the bulk's bands, and with walls that are assumed to scatter every electron diffusely. Grain boundaries, liners, surface states and confinement are left out, so the narrowest widths only show that model's limit. It's solved in the relaxation-time approximation, in which each state takes the transport time of the nearest patch of the Fermi surface in the bulk's full Boltzmann solution for scattering by phonons. A mean is over 192 evenly spread orientations, as for long grains in series. This model passed its lab check on elemental metals' films. With diffuse faces the main method differed from 16 measured rises in resistivity of thin single-crystal films, of 6 elemental metals and nearly all from one laboratory, by 39% on average (12 too low), where our limit for passing is 50%, and gave about half of the one magnet's. It differed from 12 less certain values by a factor of 1.5 on average. An earlier study of this model missed a stricter limit on more films. Lines are unchecked. No compound has a firm check. The indices count a conventional cell whose a, b and c are 3.50, 3.50 and 5.83 Å. In r²SCAN, PBEsol, RPBE and r²SCAN with spin–orbit coupling the program warned that its phonons hadn't converged with their meshes. Its lattice has imaginary harmonic phonons at 295 K in r²SCAN with spin–orbit coupling, of up to 2.7i meV. Whether the real crystal keeps this structure wasn't calculated."], "members": [{"member": "(0001), with the current along [11-20]", "r²SCAN": 31.6, "PBEsol": 19.2, "RPBE": 29.3}, {"member": "(0001), with the current at right angles to [11-20]", "r²SCAN": 31.6, "PBEsol": 19.2, "RPBE": 29.3}, {"member": "(10-10), with the current along [-12-10]", "r²SCAN": 32.6, "PBEsol": 20.2, "RPBE": 30.3}, {"member": "(10-10), with the current at right angles to [-12-10]", "r²SCAN": 27.5, "PBEsol": 15.6, "RPBE": 24.8}, {"member": "(11-20), with the current along [0001]", "r²SCAN": 27.3, "PBEsol": 15.4, "RPBE": 24.6}, {"member": "(11-20), with the current at right angles to [0001]", "r²SCAN": 31.4, "PBEsol": 18.9, "RPBE": 29.3}, {"member": "(10-11), with the current along [-12-10]", "r²SCAN": 32.2, "PBEsol": 19.8, "RPBE": 30.0}, {"member": "(10-11), with the current at right angles to [-12-10]", "r²SCAN": 30.3, "PBEsol": 18.4, "RPBE": 28.0}], "agreement": {"margin": 0.3, "all methods": {"on_each_member's_sign": {"agree": 8, "disagree": 0}, "on_each_pair's_order": {"agree": 23, "disagree": 0, "too_close_to_tell": 5}}, "PBEsol against r²SCAN": {"on_each_member's_sign": {"agree": 8, "disagree": 0}, "on_each_pair's_order": {"agree": 24, "disagree": 0, "too_close_to_tell": 4}, "mean_difference": -12.2, "mean_absolute_difference_as_percent_of_the_mean_size": 40.0, "mean_absolute_difference_in_changes_between_members_as_percent_of_their_mean_size": 12.7}, "RPBE against r²SCAN": {"on_each_member's_sign": {"agree": 8, "disagree": 0}, "on_each_pair's_order": {"agree": 23, "disagree": 0, "too_close_to_tell": 5}, "mean_difference": -2.36, "mean_absolute_difference_as_percent_of_the_mean_size": 7.7, "mean_absolute_difference_in_changes_between_members_as_percent_of_their_mean_size": 10.4}}}]}